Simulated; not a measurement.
{"formula": "Mn2RhN", "space_group": "R-3m", "property": "Bader charges", "method": {"name": "r²SCAN, with Bader's analysis of the density", "program": "our DFT code", "known_error": "In our tests on over 100 crystals, our DFT code's and VASP's mean charges of an element differed by 0.01 e in the median, and by about 0.3 e at most, in perchlorates, where our DFT code's match a calculation with all the electrons."}, "notes": ["A Bader charge is not an oxidation state: in a salt it's usually smaller, and in an alloy it also counts how the atoms share the space.", "Our own script averages the atoms' charges, and gives any maximum of the density on a bond between two like atoms of a non-metal or metalloid to those atoms.", "Electrons between the atoms, as in an electride, count as an atom's unless the density has a maximum there.", "The remaining notes are on the crystal's structure and ground state.", "r²SCAN can give a metal moments that are too large, or that the real one lacks, and can choose the wrong order.", "r²SCAN's large moments on Mn made several metals' volumes over 5% too large in our tests."], "caution": "The crystal's structure or ground state is in some doubt; see the notes after the results.", "values": {"mean_charges_e": {"Mn": 1.11, "Rh": -0.69, "N": -1.53}, "mean_basin_volumes_Å3": {"Mn": 9.4, "Rh": 17.6, "N": 9.9}}, "structure": {"cell": {"a": 2.858, "c": 19.654}, "sites": [["Mn", "6c", 0, 0, 0.2278], ["Rh", "3a", 0, 0, 0], ["N", "3b", 0, 0, 0.5]], "relaxed_in": "r²SCAN", "starting_structure": "a calculated one from the Alexandria database"}, "ground_state": {"method": "r²SCAN", "program": "our DFT code", "energy_above_hull_meV_per_atom": 44, "magnetic_order": "antiferromagnetic"}, "notes_on_the_results": {"notes": ["The remaining notes are on the crystal's structure and ground state.", "In its magnetic order, a distortion strains the crystal by up to 1.5% and shifts atoms by up to 0.03 Å, which is averaged out in the structure that is given."]}, "run_times": {"this_property": ["Our DFT code, r²SCAN single point with Bader charges (8 atoms, 968 k-points, spin-polarised): 21 s on 16 vCPUs (AMD EPYC)."]}}